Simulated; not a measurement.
{"formula": "C10H10FNO3S", "space_group": "P-1", "property": "spin–orbit splittings at the band edges", "method": {"name": "r²SCAN with spin–orbit coupling", "program": "dft", "known_error": "In our tests on 11 semiconductors with no atom heavier than tellurium, r²SCAN's split-off energies were typically 5% under the measured ones (in Carrier and Wei, arXiv:cond-mat/0403409), while its gaps are usually too narrow, and its spin splittings have had only one test against measurement (Sakano et al., arXiv:1205.3005)."}, "notes": ["The bands, and so the gap, were made self-consistent with spin–orbit coupling, with no atom moved.", "The crystal has an inversion, which with time reversal keeps every level twofold, so no band's spins are split.", "Coordinates of k are in the reciprocal axes of the conventional cell."], "caution": "The crystal's structure or ground state is in some doubt; see the notes after the results.", "structure": {"cell": {"a": 7.291, "b": 8.323, "c": 8.851, "alpha": 105.5, "beta": 98.3, "gamma": 95.66}, "sites": [["C", "2i", 0.0202, 0.2566, 0.0905], ["C", "2i", 0.0878, 0.454, 0.7518], ["C", "2i", 0.2369, 0.0255, 0.6204], ["C", "2i", 0.279, 0.069, 0.7858], ["C", "2i", 0.3293, 0.105, 0.3735], ["C", "2i", 0.3372, 0.1185, 0.5423], ["C", "2i", 0.4197, 0.2017, 0.8706], ["C", "2i", 0.4785, 0.253, 0.6261], ["C", "2i", 0.4801, 0.2513, 0.3698], ["C", "2i", 0.4822, 0.7079, 0.21], ["H", "2i", 0.0293, 0.6073, 0.2103], ["H", "2i", 0.0812, 0.1441, 0.0982], ["H", "2i", 0.1114, 0.7774, 0.9944], ["H", "2i", 0.1196, 0.3426, 0.0584], ["H", "2i", 0.1184, 0.3766, 0.6407], ["H", "2i", 0.1297, 0.9212, 0.553], ["H", "2i", 0.213, 0.4868, 0.8435], ["H", "2i", 0.2049, -0.001, 0.8507], ["H", "2i", 0.3331, 0.5707, 0.4378], ["H", "2i", 0.4538, 0.2343, 0.9996], ["O", "2i", 0.1614, 0.4023, 0.3962], ["O", "2i", 0.2339, 0.0044, 0.2567], ["O", "2i", 0.4841, 0.7108, 0.7469], ["N", "2i", 0.4383, 0.673, 0.4751], ["S", "2i", 0.027, 0.6449, 0.7149], ["F", "2i", 0.3441, 0.5808, 0.1274]], "relaxed_in": "r²SCAN+rVV10", "starting_structure": "a measured one from the Crystallography Open Database"}, "values": {"r²SCAN_gap_without_the_coupling_eV": 1.99, "r²SCAN_gap_with_the_coupling_eV": 1.99, "valence_top_at": "near k = (0.06, 0.17, 0.19)", "conduction_bottom_at": "zone-boundary point k = (0.5, 0.5, −0.5)", "valence_spin_splitting_meV": 0, "valence_spin_splitting_coefficient_α_eV_Å": 0, "conduction_spin_splitting_meV": 0, "conduction_spin_splitting_coefficient_α_eV_Å": 0}, "ground_state": {"method": "r²SCAN+rVV10", "program": "dft", "energy_above_hull_meV_per_atom": 276, "magnetic_order": "none"}, "notes_on_the_results": {"notes": ["Without the coupling, neither edge is a threefold level that lies clear of the other bands, so no split-off energy is given.", "The remaining notes are on the crystal's structure and ground state.", "Its volume ends 5% smaller than in the measured structure from which it began. The calculation leaves out thermal and zero-point expansion.", "In our tests on crystals of molecules, so narrow a gap in r²SCAN+rVV10 was typically 25 to 40% narrower than HSE06's, which may itself be too narrow."]}, "run_times": {"this_property": ["r²SCAN single point, 2 runs (52 atoms): 15 s (24 k-points) and 31 s (96 k-points) on 16 vCPUs (Intel Xeon).", "r²SCAN single point with band energies, 3 runs (52 atoms, 24 k-points): from 20 s (bands at 15 k-points) to 50 s (bands at 53 k-points) on 16 vCPUs (Intel Xeon), summing to 93 s.", "r²SCAN+SOC single point with band energies (52 atoms, 24 k-points, with a search for the band edges over many further k-points): 40 s on 16 vCPUs (Intel Xeon).", "Together these used 48 vCPU-minutes."]}}